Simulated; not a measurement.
{"defect": "Al in place of Ga", "passivant": "H", "place": "6.3 Å into the amorphous InGaZnO₄ from interface 1, amorphous InGaZnO₄ under amorphous Al₂O₃", "stack": "amorphous Al₂O₃ on amorphous InGaZnO₄", "series": ["H beside Al on the Ga site of amorphous InGaZnO₄ in a stack of amorphous Al₂O₃ on amorphous InGaZnO₄, by its depth at interface 1, amorphous InGaZnO₄ under amorphous Al₂O₃"], "model": "The clean cell has 270 atoms and is 11.0 × 11.0 Å in the plane. It repeats 14 Å of amorphous InGaZnO₄ and 11 Å of amorphous Al₂O₃, with no vacuum. The periodic stack has 14 Å of amorphous InGaZnO₄ and 11 Å of amorphous Al₂O₃, with two abrupt interfaces and no hydrogen. Both glasses were melted and quenched together, with walls to keep their cations from mixing, on the learned potential NEP89, and then annealed on the learned potential PET-MAD, while a restraint kept the layers from polarising along the normal. This one was chosen from 8 that r²SCAN relaxed, by their energies, gaps, built-in fields and odd coordinations. r²SCAN aged it by keeping whichever of 630 local disturbances lowered it, and relaxed its atoms and its period at a fixed area. The disorder of so small a cell leaves a built-in field of about 0.4 V/nm in the amorphous InGaZnO₄, in r²SCAN. It is one model of many possible local structures.", "method": "Plane-wave PAW DFT in our DFT code, with waves that fade out about a cutoff of 510 eV and end at 561, the one k-point (¼, ¼, ¼) and 0.01 eV of Gaussian smearing. The meta-GGA r²SCAN and the screened hybrid HSE06 each relaxed all the atoms, at a fixed lattice. The learned potential PET-MAD, which knows no charge, relaxed 54 starts of the bare defect and 82 with the passivant, and proposed their forms. Rough neutral single points, and then the relaxed states' orbitals, suggested which charges could be stable with the Fermi level between about 0.0 and 2.9 eV on HSE06's scale below. No charge past ±4 was tried, nor past ±2 in a cell that differs from the clean one only by an O atom or an added H. r²SCAN relaxed the likeliest forms, and any that were built by rule, with the charge 0 or −1 when bare and +1 or 0 with the passivant. In each charge that the bare defect or the passivated one held, it also relaxed any new form among the lowest two that another learned potential found from those forms and 32 or more distortions. For the bare and the passivated defect that search had two rounds, whose starts and forms are counted together, repeats included. The second had more and other distortions, and handed up to twice as many forms to r²SCAN. HSE06 relaxed the lowest of them, and further starts. Each charge's lowest state was then solved again with a free spin and a search for lower electronic states. A charge counts only if it stays at the defect, and its periodic images are removed by this study's own solution of Komsa and Pasquarello's model for layered dielectrics. The single points are only of the charges that HSE06 holds. So small a cell can't show a shallow level. A layer's band edges are calculated apart, in the same functional on a k-mesh, and lined up by the potential at its inner atoms. They are the bulk material's, and lack a thin layer's confinement, though a monolayer's are those of the lone sheet. A crystal's have r²SCAN's shift from spin–orbit coupling, which nothing else has, and a glass's lie in the tails of its bands. No energy has vibrations or temperature.", "known_errors": "Against 10 measured activation energies of H₂'s reaction with dangling bonds and of the H's loss, with zero-point terms, HSE06 was 0.35 eV off on average (16% of their size). That missed our marks, but beat predicting no change between like cases. The others' mean misses were: HISS 0.36 eV (17%), r²SCAN 0.39 eV (18%). At the Si and Ge of a channel, its barriers counted from H₂ in the gas were on average 0.33 eV too low (21%), and its energies to free an H atom 0.48 eV too high (18%). Some of the measured barriers count from H₂ dissolved in the oxide, which could move that first error by 0.1 eV (6%) either way. Those are all in Si, SiGe, SiC or SiO₂, and no other material's, passivant's or step's energy was checked. r²SCAN's anharmonic X–H stretches were on average 2.6% from 12 measured ones, some of them on free surfaces. That failed our check, as it did no better between like cases than predicting no change. Against 10 measured levels of dangling bonds at Si and SiC under SiO₂, HSE06 was 0.58 eV off on average (28% of the gap). That failed our check, as it did no better between like cases than predicting no change. On Si its +1/0 levels were on average 0.31 eV too low (28%), and its 0/−1 levels 0.13 eV too high (12%). On SiC those of a C adatom over a second-layer C, which may not be the measured centre, were 2.01 eV too high (62%). Against 46 measured levels of main-group defects in bulk crystals, placed in the middle of such stacks' channels, HSE06 gave a value for 43, and was 0.13 eV off on average (7% of the gap). That missed our marks, but beat predicting no change between like cases. Against 24 measured levels of transition metals placed likewise, HSE06 was 0.18 eV off on average (13% of the gap). That passed our check. Against 9 measured levels in insulators, which are less surely assigned, HSE06 gave a value for 7, and was 0.54 eV off on average (8% of the insulator's calculated gap), mostly too low. That missed our marks, but beat predicting no change between like cases. Against 36 measured valence offsets at insulators, HSE06 was 0.73 eV off on average (36% of their size), mostly too low. That missed our marks, but beat predicting no change between like cases. HSE06's isotropic hyperfine couplings were a median of 22% from 9 measured ones. That missed our marks, but beat predicting no change between like cases. This stack's HSE06 barrier for holes from amorphous InGaZnO₄ into amorphous Al₂O₃, as a mean over its interfaces, is 1.21 eV (127%) under one laboratory's measurement, and has the opposite sign, so which side's band edge is the higher is probably wrong here. A 4×4 k-mesh moved r²SCAN's formation energies of seven defects by up to 0.03 eV (about 1%) in a stack on Si that is 12 Å wide, and a Si vacancy's by 0.18 eV (about 5%) in one of 11 Å. The search for forms had one round unless the method says two, and it can miss a lower one, above all in a glass. After one round, a harder search put some charge over 0.1 eV lower in r²SCAN in 18 of 70 random defects, by 0.55 eV on average (19% of those formation energies) and up to 1.3. After two, a third round did so in 8 of 50 others, by 0.47 eV on average (23% of those formation energies) and up to 1.0. A state with fewer than two unpaired electrons had our DFT code's light search for lower electronic states, and its standard one lowered none of 180 such states. In 139 defects, VASP's r²SCAN levels on the same structures differed by 0.02 eV on average (0.8% of the first layer's HSE06 gap). In 73 cases drawn at random, a wider search from another seed found a passivated form over 0.1 eV lower in r²SCAN for 21, by up to 3.44 eV (74% of its binding energy). In 69 cases, VASP's r²SCAN binding energy on the same structures differed by 0.03 eV on average (0.5%).", "notes": ["The lone interstitial: In HSE06's charge +1 it brings the new bonds Ga18–O129, In24–O110, In24–O231, In37–O72, In37–O218, In39–O117, Zn41–O258, Zn43–O85, Zn44–O104 and O90–H271. In HSE06's charge +1 the stack has rebonded well beyond the defect, and an atom over 5 Å away has moved by over 1 Å. Its energy and levels include that rearrangement.", "In HSE06 the valence band of amorphous Al₂O₃ reaches into the gap of amorphous InGaZnO₄, to 0.45 eV, so a level or a Fermi level under that lies in that band.", "Bare: None of the other charges that were tried gave HSE06 a deep level in that range. This cell can't show a shallow level.", "With the passivant: In HSE06 these atoms have left their sites in the clean stack, by up to 1.7 Å: in charge +1, Zn41. The energies and levels of such a charge include that rearrangement.", "With the passivant: Other charges were tried only in r²SCAN, which gave none that HSE06 took up. This cell can't show a shallow level."], "conventions": "Edges, levels and orbitals count from each functional's own valence edge of amorphous InGaZnO₄, where that layer comes nearest to the bare defect, though a lone interstitial inside that layer counts from the edge at its own place. A built-in field makes that edge vary with depth, which moves any energy that changes the charge. A binding energy is what it takes to remove the passivant, and a reaction energy is negative where passivation gives energy off. An energy at an edge or at mid-gap has the Fermi level there in amorphous InGaZnO₄, and each defect in its lowest held charge. Atoms keep their numbers in the clean stack, added ones follow those, and z runs across the layers. Each near atom is at its periodic image nearest the defect, so a bond may cross the cell's edge. An IAO charge is an atom's charge in our DFT code's intrinsic atomic orbitals.", "band_edges_eV": {"HSE06": {"amorphous InGaZnO₄": {"valence": 0.0, "conduction": 2.62}, "amorphous Al₂O₃": {"valence": 0.45, "conduction": 5.89}}, "HISS": {"amorphous InGaZnO₄": {"valence": 0.0, "conduction": 3.55}, "amorphous Al₂O₃": {"valence": 0.39, "conduction": 6.9}}, "TASK": {"amorphous InGaZnO₄": {"valence": 0.0, "conduction": 2.47}, "amorphous Al₂O₃": {"valence": 0.36, "conduction": 6.48}}, "r²SCAN": {"amorphous InGaZnO₄": {"valence": 0.0, "conduction": 1.51}, "amorphous Al₂O₃": {"valence": 0.42, "conduction": 4.8}}}, "binding_energy_eV": {"against a free H atom": {"at the valence edge": {"HSE06": 5.74, "HISS": 6.38, "r²SCAN": 4.85}, "at mid-gap": {"HSE06": 4.43, "HISS": 4.6, "r²SCAN": 4.1}, "at the conduction edge": {"HSE06": 3.12, "HISS": 2.83, "r²SCAN": 3.34}}}, "reaction_energy_at_mid-gap_eV": {"exchanging atoms with H₂ molecules": {"HSE06": -2.16, "HISS": -2.34, "r²SCAN": -1.76}}, "effect on the gap of amorphous InGaZnO₄": {"bare, it is neutral across the gap; with the passivant, it has the charge +1 across the gap, as a fixed charge or an ionised donor": ["HSE06", "HISS", "r²SCAN"]}, "lowest_held_charges_as_the_Fermi_level_rises_through_that_gap": {"bare": {"HSE06": ["0"], "HISS": ["0"], "TASK": ["0"], "r²SCAN": ["0"]}, "passivated": {"HSE06": ["+1"], "HISS": ["+1"], "r²SCAN": ["+1"]}}, "charge_transition_levels_eV": {"bare": "No deep level was found.", "passivated": "No deep level was found."}, "agreement_of_the_functionals": {"spread_of_the_binding_energy_at_mid-gap": "0.50 eV, or 11% of HSE06's binding energy", "all_give_the_reaction_with_the_elements_one_sign": true, "all_give_one_effect_on_the_gap": true}, "bare_at_mid-gap_in_HSE06": [{"charge": "0", "net_spin_moment_mu_B": 0, "atoms": [{"atom": "Al271", "bonds_angstrom": {"O72": 1.763, "O68": 1.793, "O248": 1.798, "O81": 1.807}, "bond_angles_degrees": [95.0, 104.7, 110.6, 110.8, 111.2, 122.9], "iao_charge": 1.16}, {"atom": "In22", "bonds_angstrom": {"O231": 2.045, "O203": 2.089, "O131": 2.149, "O64": 2.19, "O77": 2.197}, "iao_charge": 1.24, "iao_charge_in_the_clean_stack": 1.23}, {"atom": "O65", "bonds_angstrom": {"Ga19": 1.82, "Zn46": 1.978, "In35": 2.301}, "bond_angles_degrees": [98.6, 122.6, 138.7], "iao_charge": -0.97, "iao_charge_in_the_clean_stack": -0.95}, {"atom": "In39", "bonds_angstrom": {"O218": 2.048, "O102": 2.057, "O70": 2.087, "O261": 2.224, "O117": 2.346}, "iao_charge": 1.24, "iao_charge_in_the_clean_stack": 1.25}, {"atom": "O72", "bonds_angstrom": {"Al271": 1.763, "Ga2": 1.864, "In21": 2.448}, "bond_angles_degrees": [113.0, 113.3, 119.9], "iao_charge": -0.86, "iao_charge_in_the_clean_stack": -0.8}], "new_bonds_angstrom": {"In39–O117": 2.35, "O68–Al271": 1.79, "O72–Al271": 1.76, "O81–Al271": 1.81, "O248–Al271": 1.8}, "broken_bonds_angstrom": {"In22–O65": 2.81, "In39–O72": 3.16}, "largest_move_of_a_host_atom_angstrom": {"within 5 Å": 0.54, "beyond": 0.28}, "included_correction_for_periodic_images_eV": -0.01}], "passivated_in_HSE06": [{"charge": "+1", "net_spin_moment_mu_B": 0, "atoms": [{"atom": "Al271", "bonds_angstrom": {"O248": 1.775, "O72": 1.79, "O81": 1.79, "O68": 1.818}, "bond_angles_degrees": [96.8, 99.8, 104.4, 106.8, 109.6, 137.7], "iao_charge": 1.23}, {"atom": "H272", "bonds_angstrom": {"O90": 0.983}, "iao_charge": 0.37}, {"atom": "Ga10", "bonds_angstrom": {"O81": 1.819, "O132": 1.86, "O104": 1.89, "O263": 1.945}, "bond_angles_degrees": [90.6, 91.1, 94.5, 102.3, 107.2, 154.1], "iao_charge": 1.01, "iao_charge_in_the_clean_stack": 0.95}, {"atom": "O129", "bonds_angstrom": {"Ga13": 1.881, "Zn53": 2.08, "Ga18": 2.111, "Zn60": 2.112}, "bond_angles_degrees": [87.3, 89.7, 90.2, 92.4, 157.6, 179.1], "iao_charge": -1.05, "iao_charge_in_the_clean_stack": -1.01}, {"atom": "In22", "bonds_angstrom": {"O203": 2.079, "O131": 2.148, "O231": 2.164, "O64": 2.178, "O77": 2.223}, "iao_charge": 1.25, "iao_charge_in_the_clean_stack": 1.23}, {"atom": "O65", "bonds_angstrom": {"Ga19": 1.822, "Zn46": 1.989, "In35": 2.199}, "bond_angles_degrees": [98.5, 121.3, 139.5], "iao_charge": -0.96, "iao_charge_in_the_clean_stack": -0.95}, {"atom": "In24", "bonds_angstrom": {"O195": 2.075, "O91": 2.078, "O263": 2.185, "O132": 2.197, "O110": 2.282, "O231": 2.362}, "iao_charge": 1.17, "iao_charge_in_the_clean_stack": 1.16}, {"atom": "O248", "bonds_angstrom": {"Al271": 1.775, "Zn41": 1.939, "Zn54": 1.994}, "bond_angles_degrees": [108.3, 124.4, 125.9], "iao_charge": -1.15, "iao_charge_in_the_clean_stack": -1.03}], "new_bonds_angstrom": {"Ga18–O129": 2.11, "In24–O110": 2.28, "In24–O231": 2.36, "In37–O72": 2.43, "In37–O218": 2.36, "In39–O117": 2.14, "Zn41–O258": 2.07, "Zn43–O85": 2.07, "Zn44–O104": 2.21, "O68–Al271": 1.82, "O72–Al271": 1.79, "O81–Al271": 1.79, "O90–H272": 0.98, "O248–Al271": 1.78}, "broken_bonds_angstrom": {"Ga10–O129": 3.15, "In22–O65": 2.97, "In24–O248": 4.0, "In31–O117": 2.73, "In37–O100": 3.33, "In38–O138": 2.74, "In39–O72": 3.36, "Zn41–O81": 3.44, "Zn41–O90": 3.38, "Zn43–O104": 3.15}, "largest_move_of_a_host_atom_angstrom": {"within 5 Å": 1.67, "beyond": 0.8}, "included_correction_for_periodic_images_eV": 0.06, "near_atoms_angstrom": {"O248": [0.56, -0.66, -0.86], "H272": [-0.16, -1.07, 0.77], "Al271": [0.16, 1.07, -0.77], "O72": [-1.55, 1.1, -0.26], "O90": [-0.66, -1.08, 1.62], "O81": [1.18, 1.77, 0.52], "Ga2": [-1.99, 0.21, 1.3], "Zn41": [2.2, -1.44, -0.16], "Zn54": [-0.7, -1.53, -2.13], "O68": [0.19, 2.51, -1.87], "O265": [-1.18, 0.08, -3.11], "O103": [2.46, -1.49, 1.83], "O237": [-2.64, -1.57, -1.51], "O132": [3.47, 0.07, -0.28], "Ga10": [3.0, 1.71, 0.46], "Zn53": [0.84, 3.51, 1.23], "In40": [0.48, -2.56, 2.83], "In37": [-1.83, 3.24, -1.38], "O78": [0.76, -3.87, 1.1], "O91": [2.29, 0.89, -3.46], "Zn52": [0.87, 2.17, -3.67], "O263": [3.39, 2.61, -1.21], "Zn60": [1.92, 3.96, -1.5], "In24": [4.0, 0.81, -2.28], "O203": [-2.91, 2.29, -2.89], "O110": [-4.97, 0.94, -1.24], "O104": [4.73, 2.09, 1.11], "O129": [2.27, 4.78, 0.42], "O195": [4.43, -1.13, -2.9], "Ga18": [1.97, -4.97, 2.09], "Ga13": [3.54, -5.06, -0.33], "In22": [-4.25, 3.01, -4.3], "In35": [3.51, 2.01, -5.44], "O231": [5.19, 1.52, -4.2], "O64": [-5.22, 4.0, -2.61], "O77": [-3.02, 2.47, -6.06], "O131": [-4.75, 5.01, -4.91], "O65": [4.86, 3.33, -6.58], "Ga19": [4.95, 5.12, -6.24], "Zn46": [-5.02, 3.29, -8.22]}}], "hydrogen's_vibrations_in_r²SCAN": {"charge": "+1", "stretches_with_only_that_bond's_atoms_moving_per_cm": [{"bond": "O90–H272", "length_angstrom": 0.988, "with_H": {"harmonic": 3279, "anharmonic_fundamental": 2966}, "with_D": {"harmonic": 2387, "anharmonic_fundamental": 2223}}], "harmonic_modes_of_its_H_with_all_other_atoms_held_per_cm": [673, 1236, 3181], "their_zero_point_energy_eV": {"H": 0.316, "D": 0.223}}, "higher_forms_with_the_passivant": {"charge +1": {"HSE06": [{"eV_higher": 0.07, "net_spin_moment_mu_B": 0, "new_bonds_angstrom": {"In39–O117": 2.29, "Zn60–O64": 2.13, "Zn60–O126": 1.98, "O68–Al271": 1.78, "O72–Al271": 1.76, "O81–Al271": 1.79, "O140–H272": 0.96, "O248–Al271": 1.82}, "broken_bonds_angstrom": {"In39–O72": 3.17, "Zn60–O68": 3.54, "Zn60–O129": 3.26, "Zn60–O140": 3.64}}], "r²SCAN": [{"eV_higher": 0.07, "net_spin_moment_mu_B": 0, "new_bonds_angstrom": {"In39–O117": 2.28, "Zn60–O64": 2.12, "Zn60–O126": 1.97, "O68–Al271": 1.78, "O72–Al271": 1.77, "O81–Al271": 1.79, "O140–H272": 0.97, "O248–Al271": 1.82}, "broken_bonds_angstrom": {"In39–O72": 3.14, "Zn60–O68": 3.49, "Zn60–O129": 3.25, "Zn60–O140": 3.61}}, {"eV_higher": 0.13, "net_spin_moment_mu_B": 0, "new_bonds_angstrom": {"Ga10–O74": 2.26, "Ga18–O129": 2.08, "In24–O110": 2.31, "In24–O231": 2.42, "In37–O218": 2.35, "In39–O117": 2.17, "Zn41–O258": 2.08, "Zn43–O85": 2.07, "Zn44–O104": 2.15, "O68–Al271": 1.82, "O72–Al271": 1.8, "O81–Al271": 1.8, "O90–H272": 0.97, "O248–Al271": 1.76}, "broken_bonds_angstrom": {"Ga10–O129": 3.15, "In22–O65": 2.87, "In24–O248": 3.72, "In37–O100": 3.2, "In39–O72": 3.37, "Zn41–O81": 3.4, "Zn41–O90": 3.36, "Zn43–O104": 3.01}}, {"eV_higher": 0.16, "net_spin_moment_mu_B": 0, "new_bonds_angstrom": {"In33–O242": 2.46, "Zn60–O64": 2.13, "Zn60–O126": 1.96, "O68–Al271": 1.79, "O72–Al271": 1.78, "O81–Al271": 1.79, "O82–Al176": 2.15, "O140–H272": 0.97, "O248–Al271": 1.82}, "broken_bonds_angstrom": {"In30–O242": 3.47, "Zn60–O68": 3.5, "Zn60–O129": 3.35, "Zn60–O140": 3.87, "O82–Al149": 2.7}}, {"eV_higher": 0.31, "net_spin_moment_mu_B": 0, "new_bonds_angstrom": {"Ga6–O258": 2.16, "In23–O248": 2.22, "In39–O117": 2.2, "Zn52–O265": 2.15, "Zn53–O74": 2.02, "Zn60–O64": 2.22, "Zn60–O126": 1.93, "O68–Al271": 1.75, "O72–Al271": 1.77, "O81–Al271": 1.75, "O140–H272": 0.97, "O218–Al271": 1.82}, "broken_bonds_angstrom": {"Ga3–O74": 2.6, "In23–O95": 2.8, "In25–O117": 2.59, "In39–O72": 2.97, "Zn52–O126": 2.73, "Zn53–O218": 2.37, "Zn60–O68": 3.54, "Zn60–O129": 3.31, "Zn60–O140": 3.6}}, {"eV_higher": 0.46, "net_spin_moment_mu_B": 0, "new_bonds_angstrom": {"Ga10–O74": 2.18, "In39–O117": 2.25, "Zn44–O104": 2.29, "Zn60–O64": 2.16, "Zn60–O126": 2.01, "O68–Al271": 1.77, "O72–Al271": 1.77, "O81–Al271": 1.8, "O129–H272": 1.02, "O248–Al271": 1.82}, "broken_bonds_angstrom": {"Ga10–O129": 2.96, "In25–O117": 2.51, "In39–O72": 3.11, "Zn41–O81": 2.64, "Zn60–O68": 3.42, "Zn60–O129": 2.97, "Zn60–O140": 3.5}}, {"eV_higher": 0.71, "net_spin_moment_mu_B": 0, "new_bonds_angstrom": {"In39–O117": 2.26, "O68–Al271": 1.78, "O72–Al271": 1.77, "O81–Al271": 1.77, "O248–Al271": 1.81, "O265–H272": 0.98}, "broken_bonds_angstrom": {"In25–O117": 2.5, "In39–O72": 3.15, "Zn60–O68": 2.66}}, {"eV_higher": 0.83, "net_spin_moment_mu_B": 0, "new_bonds_angstrom": {"In25–O204": 2.47, "In39–O117": 2.16, "O68–Al271": 1.8, "O72–Al271": 1.76, "O81–Al271": 1.83, "O218–H272": 0.98, "O248–Al271": 1.8}, "broken_bonds_angstrom": {"In25–O117": 2.94, "In39–O72": 2.94}}, {"eV_higher": 0.93, "net_spin_moment_mu_B": 0, "new_bonds_angstrom": {"In30–O127": 2.21, "O68–Al271": 1.78, "O72–Al271": 1.77, "O81–Al271": 1.8, "O218–H272": 0.98, "O248–Al271": 1.79}, "broken_bonds_angstrom": {"Ga4–O127": 3.2, "Zn60–O68": 2.75}}, {"eV_higher": 1.02, "net_spin_moment_mu_B": 0, "new_bonds_angstrom": {"O68–Al271": 1.8, "O72–Al271": 1.78, "O81–Al271": 1.82, "O218–H272": 0.98, "O248–Al271": 1.8}}]}}, "charges_tried_and_not_held_with_the_passivant": {"r²SCAN": {"0": "an electron lay in the stack's own empty states, wholly or in part"}}, "run_times": ["r²SCAN relaxation in our DFT code, 55 runs (270 to 271 atoms): 71 to 401 s each on 16 vCPUs (AMD EPYC, Intel Xeon).", "search of the defect's forms with the learned potential PET-MAD, 6 runs (270 to 271 atoms): 242 to 656 s each on 16 vCPUs (AMD EPYC).", "r²SCAN single point with a search for lower states in our DFT code, 8 runs (270 to 271 atoms): 125 to 279 s each on 16 vCPUs (AMD EPYC, Intel Xeon).", "r²SCAN rough single points on the proposed forms in our DFT code, 15 runs (270 to 271 atoms): 89 to 162 s each on 16 vCPUs (AMD EPYC).", "relaxations with a learned potential, and not DFT, 11 runs (270 to 271 atoms): 6 to 23 s each on one shared H100.", "HSE06 relaxation in our DFT code, 7 runs (270 to 271 atoms): 19 to 95 s each on one H200.", "HSE06 single point with a search for lower states in our DFT code, 4 runs (270 to 271 atoms): 35 to 44 s each on one H200.", "HISS single point with a search for lower states in our DFT code (270 atoms): 52 s on one H200.", "HISS single point with a search for lower states in our DFT code, 2 runs (270 to 271 atoms): 55 to 63 s each on one H100.", "TASK single point with a search for lower states in our DFT code, 2 runs (270 atoms): 129 to 223 s each on 16 vCPUs (AMD EPYC).", "HSE06 relaxation in our DFT code (271 atoms): 534 s on 16 vCPUs (Intel Xeon).", "HSE06 single point with a search for lower states in our DFT code (271 atoms): 1,007 s on 32 vCPUs (Intel Xeon).", "r²SCAN displacements of hydrogen in our DFT code (271 atoms): 578 s on 16 vCPUs (Intel Xeon)."]}